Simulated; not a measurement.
{"formula": "CuCl", "space_group": "F-43m", "property": "the elastic constants, and the bulk, shear and Young's moduli", "method": {"name": "small strains, starting from the crystal as relaxed in SCAN", "program": "VASP 6.6.1", "run_in": "SCAN", "as_run": ["VASP strained the relaxed crystal, in SCAN."], "in_general": "The cell is strained slightly along each independent direction, its atoms are relaxed, and the elastic constants are read from the stresses, in the ground state's own method and magnetic order. The moduli are Hill's means for a dense polycrystal at 0 K. They say how a perfect crystal gives at first, and nothing of when it yields or breaks. Our DFT code, VASP or ABINIT gives the forces and stresses, and our own scripts fit the constants to them. Outside our DFT code they also relax the atoms, and they correct VASP's stress for its cutoff."}, "notes": ["VASP strained the relaxed crystal, in SCAN."], "structure": {"cell": {"a": 5.346}, "sites": [["Cu", "4a", 0, 0, 0], ["Cl", "4c", 0.25, 0.25, 0.25]], "relaxed_in": "SCAN", "starting_structure": "a measured one from the Crystallography Open Database"}, "values": {"bulk_modulus_in_GPa": 55, "shear_modulus_in_GPa": 10, "Young's_modulus_in_GPa": 28}, "notes_on_the_results": {"notes": ["Elastic constants in GPa (atoms relaxed under strains of about 1%): C₁₁ = 63.1, C₁₂ = 51.3, C₄₄ = 14.4.", "A polycrystal, by Hill's mean: bulk modulus 55.2 GPa, shear modulus 10.1 GPa, Young's modulus 28.5 GPa, Poisson's ratio 0.41."]}, "run_times": {"this_calculation": ["The learned potential PET-OMat, finite-difference Hessian to precondition DFT's relaxation, 3 runs (2 atoms): 1 to 7 s each on 4 vCPUs (AMD EPYC), summing to 15 s.", "VASP, SCAN relaxation in a fixed cell for the elastic constants, 2 runs (2 atoms, 11×11×11 k-mesh): 96 s (2 steps) and 2.6 min (3 steps) on 16 vCPUs.", "VASP, SCAN relaxation in a fixed cell for the elastic constants (2 atoms, 11×11×11 k-mesh, 1 step): 63 s on 4 vCPUs (Intel Xeon).", "Together these used 72 vCPU-minutes."]}}